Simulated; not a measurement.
{"formula": "C14H13NO6", "space_group": "P-1", "property": "refractive index and optical absorption", "method": {"name": "r²SCAN+rVV10 by independent particles, moved to HSE06's gap, without excitons, local fields, phonons or spin–orbit coupling", "program": "dft", "known_error": "In our tests on three crystals of molecules or rare-gas atoms the refractive index was 6 to 9% too high, partly because their relaxed cells are denser than the measured ones."}, "notes": ["Local fields, which are strong in a molecule or a molecular ion, would lower the index most along its bonds, and can halve the birefringence, though they hardly changed a carbonate's.", "The onsets rest on HSE06's gap, which is too narrow in such crystals, and leave out excitons, which lower a real edge and so take back much of that error, or reverse it. In our two tests, that gap lay 0.3 and 0.4 eV above the measured edge of absorption.", "Coordinates of k are in the reciprocal axes of the conventional cell."], "caution": "The crystal's structure or ground state is in some doubt; see the notes after the results.", "values": {"refractive_index_at_long_wavelengths": 1.8, "electronic_permittivity": 3.25, "refractive_index_at_589_nm": 1.89, "refractive_index_at_589_nm_by_polarisation": {"at 31° from a": 1.65, "at 22° from b": 1.99, "at 42° from c": 2.02}, "birefringence_at_long_wavelengths": 0.376, "birefringence_at_589_nm": 0.376, "abbe_number": null, "onset_of_direct_absorption_at_1_per_μm_eV": 2.48, "onset_above_band_gap_eV": 0.03, "onset_of_direct_absorption_at_10_per_μm_eV": 2.52, "direct_absorption_at_589_nm_per_μm": 0, "efficiency_of_an_ideal_solar_cell_0.5_μm_thick_by_direct_absorption_percent": 4.4}, "structure": {"cell": {"a": 6.798, "b": 8.799, "c": 11.302, "alpha": 103.24, "beta": 97.38, "gamma": 110.53}, "sites": [["C", "2i", -0.0068, 0.357, 0.3301], ["C", "2i", 0.0629, 0.5152, 0.3116], ["C", "2i", 0.1477, 0.5993, 0.894], ["C", "2i", 0.1489, 0.783, 0.7682], ["C", "2i", 0.22, 0.7607, 0.8816], ["C", "2i", 0.2302, 0.959, 0.7569], ["C", "2i", 0.2249, 0.1294, 0.6264], ["C", "2i", 0.247, 0.9554, 0.2578], ["C", "2i", 0.2532, 0.1527, 0.1285], ["C", "2i", 0.3188, 0.3137, 0.1134], ["C", "2i", 0.3229, 0.1285, 0.242], ["C", "2i", 0.458, 0.4536, 0.2134], ["C", "2i", 0.465, 0.2697, 0.3416], ["C", "2i", 0.4712, 0.568, 0.6738], ["H", "2i", 0.0493, 0.3425, 0.419], ["H", "2i", 0.0461, 0.659, 0.1905], ["H", "2i", 0.1764, 0.6301, 0.3819], ["H", "2i", 0.1677, 0.2109, 0.6882], ["H", "2i", 0.1574, 0.1097, 0.5291], ["H", "2i", 0.2, 0.5702, 0.9774], ["H", "2i", 0.1489, 0.0425, 0.0516], ["H", "2i", 0.1386, 0.2445, 0.947], ["H", "2i", 0.3321, 0.8667, 0.9587], ["H", "2i", 0.4003, 0.1815, 0.6456], ["H", "2i", 0.3666, 0.4598, 0.5953], ["H", "2i", 0.4805, 0.1265, 0.4394], ["H", "2i", 0.507, 0.5782, 0.1993], ["O", "2i", 0.1061, 0.8336, 0.1682], ["O", "2i", 0.1487, 0.9635, 0.6448], ["O", "2i", 0.2526, 0.3456, 0.0072], ["O", "2i", 0.3552, 0.0819, 0.8406], ["O", "2i", 0.3227, 0.9361, 0.3585], ["O", "2i", 0.4556, 0.7476, 0.549], ["N", "2i", -0.0086, 0.5326, 0.2013]], "relaxed_in": "r²SCAN+rVV10", "starting_structure": "a measured one from the Crystallography Open Database"}, "ground_state": {"method": "r²SCAN+rVV10", "program": "dft", "energy_above_hull_meV_per_atom": 211, "magnetic_order": "none"}, "notes_on_the_results": {"notes": ["Every transition is moved up by 0.80 eV, which makes the least direct gap 2.48 eV, as in HSE06. The band gap in HSE06 is 2.45 eV, and without phonons nothing is absorbed between the two.", "The transition across r²SCAN+rVV10's least direct gap, at a point near k = (0.24, 0.3, 0.01), is forbidden or nearly so: its Kane energy 2|p|²/m is under 0.01 eV. The first transition at that point whose mean Kane energy is 1 eV or more lies 2.77 eV higher. But absorption is strong just above that gap, so the transition across the least direct gap doesn't describe the edge.", "The polarisations' onsets lie close together: their spread, from where one reaches 1 per μm to where all do, is 0.03 eV.", "Up to 9 eV, the mean ε₂, smoothed by 0.1 eV, has 5 peaks, of which the lowest in energy and the most prominent are 2.6 at 4.1 eV, 4.8 at 5.8 eV, 2.6 at 6.8 eV and 1.4 at 8.7 eV.", "The mean index rises by 0.1093 from 656 to 486 nm, for an Abbe number of 8.2, which doesn't count, since the crystal absorbs at or near those wavelengths.", "Sunlight (AM1.5G) offers 6.8 mA/cm² above the band gap of 2.45 eV, of which a film 500 nm thick on a mirror, with no reflection at its front, absorbs 2.3. With only the radiative loss of a perfect absorber with that gap, a film's efficiency would be 4.4%.", "The remaining notes are on the crystal's structure and ground state.", "Its volume ends 10% smaller than in the measured structure from which it began. The calculation leaves out thermal and zero-point expansion.", "In our tests on crystals of molecules, so narrow a gap in r²SCAN+rVV10 was typically 25 to 40% narrower than HSE06's, which may itself be too narrow."]}, "run_times": {"this_property": ["HSE06 single point with band energies (68 atoms, 18 k-points, bands at 8 k-points): 77 s on 32 vCPUs (Intel Xeon).", "r²SCAN+rVV10 single point with independent-particle optics (68 atoms, 36 k-points, 263 bands, k·p interpolation between the k-points): 41 s on 16 vCPUs (AMD EPYC).", "r²SCAN+rVV10 single point with independent-particle optics (68 atoms, 36 k-points, 1 k-point for the optics, 86 empty bands): 27 s on 16 vCPUs (AMD EPYC).", "Together these used 59 vCPU-minutes."]}}